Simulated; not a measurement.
{"formula": "YC", "space_group": "C2/m", "property": "electric field gradients and quadrupole couplings", "method": {"name": "r²SCAN+rVV10", "program": "dft", "known_error": "In our tests on 74 crystals, none a known magnet or with a U, 83 quadrupole couplings lay typically 10% from the measured ones, but small ones can be far off, and in four salts with nearly degenerate d orbitals Fe's Mössbauer splittings were mostly 1.6 to 3 times too large."}, "notes": ["The gradients are for atoms at rest. Vzz is the tensor's principal value of largest size. A site's number counts its element's sites in the structure's order.", "The gradients are those of the magnetic state, whose order, uneven filling of the orbitals or slight distortion can give a site a gradient or an asymmetry that the structure's symmetry forbids. Where it makes a site's atoms differ, the largest is given."], "caution": "Some of these results are doubtful; see the notes after them.", "values": {"sites": {"Y1": {"Vzz_1e21_V_per_m2": 4.86, "asymmetry": 0.33}, "Y2": {"Vzz_1e21_V_per_m2": -6.66, "asymmetry": 0.37}, "C1": {"Vzz_1e21_V_per_m2": -0.96, "asymmetry": 0.47, "Vzz_axis": "at 36° to its shortest bond (to C)"}, "C2": {"Vzz_1e21_V_per_m2": -1.72, "asymmetry": 0.39, "Vzz_axis": "at 12° to its shortest bond (to C)"}}}, "structure": {"cell": {"a": 12.123, "b": 3.529, "c": 8.871, "beta": 131.07}, "sites": [["Y", "4i", 0.0633, 0, 0.367], ["Y", "4i", 0.2999, 0, 0.8879], ["C", "4i", 0.3798, 0, 0.2062], ["C", "4i", 0.4241, 0, 0.4012]], "relaxed_in": "r²SCAN+rVV10", "starting_structure": "a calculated one from the Open Quantum Materials Database"}, "ground_state": {"method": "r²SCAN+rVV10", "program": "dft", "energy_above_hull_meV_per_atom": 107, "magnetic_order": "ferromagnetic", "kind_of_order_is_decided_in_this_method": false}, "notes_on_the_results": {"notes": ["By Löwdin's projections, C1's p orbital along the axis of Vzz holds 1.13 electrons, and the two across it 1.12 each on average; C2's p orbital along the axis of Vzz holds 1.09 electrons, and the two across it 1.07 each on average. These counts move charge from anions to cations, so they compare only between sites with like neighbours, and to about 0.03 electron. In our tests an imbalance of under 0.2 electron followed the gradient poorly.", "At Y1 and Y2, a coarser mesh of k-points may change the gradient by up to a quarter, or by 0.04 × 10²¹ V/m² where it is small.", "The remaining notes are on the crystal's structure and ground state.", "The magnetic order is undecided, since no order with opposed spins was tried. DFT often gives a metal weak moments that the real one lacks, so this one's may not be real."]}, "run_times": {"this_property": ["r²SCAN+rVV10 single point with electric field gradients, 2 runs (8 atoms, spin-polarised): 44 s (1,344 k-points) and 77 s (2,700 k-points) on 16 vCPUs (AMD EPYC).", "r²SCAN+rVV10 single point (8 atoms, 648 k-points, spin-polarised): 36 s on 16 vCPUs (AMD EPYC).", "Together these used 42 vCPU-minutes."]}}